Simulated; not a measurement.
{"formula": "LaZn2", "space_group": "Imma", "property": "electric field gradients and quadrupole couplings", "method": {"name": "r²SCAN", "program": "dft", "known_error": "In our tests on 74 crystals, 83 quadrupole couplings of various elements lay typically 10% from the measured ones, and within 25% four times in five, though small ones can be far off."}, "notes": ["The gradients are for atoms at rest. Vzz is the tensor's principal value of largest size. A coupling is the size of eQVzz/h, for the isotope's tabulated quadrupole moment Q (Stone, IAEA, INDC(NDS)-0833, 2021)."], "caution": "Some of these results are doubtful; see the notes after them.", "values": {"sites": {"La": {"Vzz_1e21_V_per_m2": 7.53, "asymmetry": 0.02, "Vzz_axis": "along c", "isotope": "139La", "quadrupole_coupling_size_MHz": 37.5, "highest_NQR_line_MHz": 8.04}, "Zn": {"Vzz_1e21_V_per_m2": 1.62, "asymmetry": 0.38, "isotope": "67Zn", "quadrupole_coupling_size_MHz": 4.78, "highest_NQR_line_MHz": 1.4}}}, "structure": {"cell": {"a": 4.671, "b": 7.61, "c": 7.462}, "sites": [["La", "4e", 0, 0.25, 0.0427], ["Zn", "8h", 0, 0.0633, 0.6635]], "relaxed_in": "r²SCAN", "starting_structure": "a calculated one from the Materials Project"}, "ground_state": {"method": "r²SCAN", "program": "dft", "energy_above_hull_meV_per_atom": 0, "magnetic_order": "none"}, "notes_on_the_results": {"notes": ["At Zn, a coarser mesh of k-points may change the gradient by up to a quarter, or by 0.04 × 10²¹ V/m² where it is small.", "The remaining notes are on the crystal's structure and ground state.", "Learned potentials relaxed some other structures of this formula and put them higher, and DFT didn't calculate them, so one may still be lower."]}, "run_times": {"this_property": ["r²SCAN single point with electric field gradients (6 atoms, 3,072 k-points): 9 s on 16 vCPUs (AMD EPYC).", "r²SCAN single point with electric field gradients (6 atoms, 1,440 k-points): 26 s on 4 vCPUs (AMD EPYC).", "Together these used 4.1 vCPU-minutes."]}}